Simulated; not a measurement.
{"formula": "Ra4Nb3VO12", "space_group": "Im-3m", "property": "band gap", "method": {"name": "HSE06, without phonons or spin–orbit coupling", "program": "dft", "known_error": "In our tests HSE06 and r²SCAN disagreed on which magnets are half-metals, as on Co₂MnSi and Co₂FeSi, and we have no test of one spin's gap against measurement."}, "notes": ["HSE06 exaggerates a metal's splitting of the spins, and can make a half-metal of one that really has no such gap, or no moments.", "The calculation keeps the crystal's symmetry, so it could miss a gap that needs orbitals or charges to order, or atoms to pair.", "An atomic sphere holds only a third to three quarters of a 4d or 5d ion's spin.", "The remaining notes are on the crystal's structure and ground state.", "Nearly all the compounds of Ra from which the hull is built are copies of like elements' compounds, so a missing competing phase is likelier than usual.", "r²SCAN+U can choose the wrong magnetic order, or give one to a crystal that really has none."], "caution": "Some of these results are doubtful; see the notes after them.", "structure": {"cell": {"a": 8.285}, "sites": [["Ra", "8c", 0.25, 0.25, 0.25], ["Nb", "6b", 0, 0.5, 0.5], ["V", "2a", 0, 0, 0], ["O", "12d", 0.25, 0, 0.5], ["O", "12e", 0.2611, 0, 0]], "relaxed_in": "r²SCAN+U (U = 1 eV on V)", "starting_structure": "a guess, made by putting other elements into another crystal's structure, with its cell estimated from like compounds, by learned potentials and a fit to DFT's volumes"}, "values": {"band_gap_eV": 0.0, "gap_of_one_spin_eV": 1.56, "sizes_of_the_largest_moments_within_atomic_spheres_μB": {"V": 2.12, "Nb": 0.23}}, "ground_state": {"method": "r²SCAN+U", "program": "dft", "energy_above_hull_meV_per_atom": 17, "band_gap_eV": 0.0, "band_gap_with_spin_orbit_eV": 0.0, "magnetic_order": "ferromagnetic"}, "notes_on_the_results": {"notes": ["Those differ slightly, which adds to the error of any difference between the runs, and can by itself fail a check.", "It is a half-metal in HSE06: the majority spin has a gap of 1.56 eV, with the Fermi level about 1.1 eV above the gap's lower edge.", "HSE06's state is the lower of two that were found with the d or f orbitals filled differently, by 2 meV per atom.", "In r²SCAN+U it is a half-metal too.", "The remaining notes are on the crystal's structure and ground state.", "The V ions lie on a symmetry axis and, by a rough count from the net moment, may have their d level partly filled. Uniform strains that split it led to no clearly lower state, but no run started from a Jahn–Teller distortion that alternates from ion to ion. So r²SCAN+U could have missed a gap that needs such a distortion, or an order of the orbitals or charges.", "The ground state's Fermi level lies about 0.4 eV above a gap of about 0.3 eV, with 1 electron between them for every 20 atoms.", "The crystal comes out as a metal with its U, which suits insulators: a U favours moments, and an order of charges or orbitals that would open a gap can be missed."]}, "run_times": {"this_property": ["HSE06 single point with band energies (20 atoms, 3×3×3 k-mesh, bands at 5 k-points, spin-polarised): 6.6 min on 32 vCPUs (Intel Xeon).", "PBEsol+U single point, 2 runs (20 atoms, 2×2×2 k-mesh, spin-polarised): 17 to 19 s each on 4 vCPUs (Intel Xeon).", "PBEsol+U search for the lowest filling of the orbitals (20 atoms, 2×2×2 k-mesh, spin-polarised, light settings): 6.5 min on 4 vCPUs (Intel Xeon).", "HSE06 single point with band energies (20 atoms, 3×3×3 k-mesh, bands at 5 k-points, spin-polarised): 52 s on 32 vCPUs (Intel Xeon).", "Together these used 4.5 vCPU-hours."]}}